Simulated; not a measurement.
{"formula": "Ca3AuSb2", "space_group": "Pnma", "property": "electric field gradients and quadrupole couplings", "method": {"name": "r²SCAN+rVV10", "program": "dft", "known_error": "These runs use the DFT code's usual PAW data, as the ground state did."}, "notes": ["The gradients are for atoms at rest. Vzz is the tensor's principal value of largest size. A coupling is the size of eQVzz/h, for the isotope's tabulated quadrupole moment Q (Stone, IAEA, INDC(NDS)-0833, 2021). A site's number counts its element's sites in the structure's order.", "Spin–orbit coupling is left out, which can move the gradients at and beside Au and Sb. In our tests it moved some heavy elements' by next to nothing, and Bi's in Bi₂Se₃ by over half.", "The gradients are those of the magnetic state, whose order, uneven filling of the orbitals or slight distortion can give a site a gradient or an asymmetry that the structure's symmetry forbids. Where it makes a site's atoms differ, the largest is given. An NQR line leaves out the hyperfine field of that order, which would split it."], "caution": "Some of these results are doubtful; see the notes after them.", "structure": {"cell": {"a": 12.209, "b": 4.559, "c": 12.196}, "sites": [["Ca", "4c", 0.0558, 0.25, 0.1236], ["Ca", "4c", 0.221, 0.25, 0.7963], ["Ca", "4c", 0.374, 0.25, 0.0528], ["Au", "4c", 0.1309, 0.25, 0.3635], ["Sb", "4c", 0.3136, 0.25, 0.4983], ["Sb", "4c", 0.4905, 0.25, 0.8126]], "relaxed_in": "r²SCAN+rVV10", "starting_structure": "a calculated one from the Alexandria database"}, "values": {"sites": {"Ca1": {"Vzz_1e21_V_per_m2": -0.66, "asymmetry": 0.07, "isotope": "43Ca", "quadrupole_coupling_size_MHz": 0.65, "highest_NQR_line_MHz": 0.139}, "Ca2": {"Vzz_1e21_V_per_m2": 2.16, "asymmetry": 0.34, "isotope": "43Ca", "quadrupole_coupling_size_MHz": 2.13, "highest_NQR_line_MHz": 0.452}, "Ca3": {"Vzz_1e21_V_per_m2": 0.72, "asymmetry": 0.2, "isotope": "43Ca", "quadrupole_coupling_size_MHz": 0.708, "highest_NQR_line_MHz": 0.151}, "Au": {"Vzz_1e21_V_per_m2": 27.0, "asymmetry": 0.05, "Vzz_axis": "at 86° to its shortest bond (to Sb)", "isotope": "197Au", "quadrupole_coupling_size_MHz": 357, "highest_NQR_line_MHz": 179}, "Sb1": {"Vzz_1e21_V_per_m2": 19.2, "asymmetry": 0.7, "isotope": "121Sb", "quadrupole_coupling_size_MHz": 251, "highest_NQR_line_MHz": 69.9}, "Sb2": {"Vzz_1e21_V_per_m2": 16.2, "asymmetry": 0.98, "isotope": "121Sb", "quadrupole_coupling_size_MHz": 213, "highest_NQR_line_MHz": 56.6}}}, "ground_state": {"method": "r²SCAN+rVV10", "program": "dft", "energy_above_hull_meV_per_atom": 70, "magnetic_order": "ferromagnetic", "kind_of_order_is_decided_in_this_method": false}, "notes_on_the_results": {"notes": ["Among the atoms of Au, Vzz lies along 2 different directions.", "By Löwdin's projections in the DFT code, Au's d orbitals hold 9.67 electrons, and dxy + dx²−y² − (dxz + dyz)/2 − dz² is −0.02, with z along the axis of Vzz. These counts move charge from anions to cations, so they compare only between sites with like neighbours, and to about 0.03 electron. A positive imbalance makes Vzz more positive, but uneven p orbitals, which aren't counted, often outweigh it.", "The gradient at Au is less sure than the known error says. Those of linear gold(I) were 11 to 38% too small, and those of square-planar gold(III) up to 1.9 mm/s off, most of all where the measured one is near zero.", "At Ca1, Ca2, Ca3, Sb1 and Sb2, a coarser mesh of k-points may change the gradient by up to a quarter, or by 0.04 × 10²¹ V/m² where it is small.", "Where the asymmetry is near 1, Vzz's sign and axis say little.", "The remaining notes are on the crystal's structure and ground state.", "The magnetic order is undecided, since a rougher run with opposed spins, which are slight within the atomic spheres, ended near or below parallel spins and wasn't followed up. DFT often gives a metal weak moments that the real one lacks, so this one's may not be real."]}, "run_times": {"this_property": ["r²SCAN+rVV10 single point with electric field gradients (24 atoms, 288 k-points, spin-polarised): 3.1 min on 16 vCPUs (Intel Xeon).", "r²SCAN+rVV10 single point with electric field gradients on a coarser k-mesh as a check (24 atoms, 126 k-points, spin-polarised): 3.6 min on 16 vCPUs (Intel Xeon).", "r²SCAN+rVV10 single point (24 atoms, 126 k-points, spin-polarised): 3.6 min on 16 vCPUs (Intel Xeon).", "Together these used 2.8 vCPU-hours."]}}